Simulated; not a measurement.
{"formula": "Sr2RhPt3Sb4", "space_group": "P-4m2", "property": "Bader charges", "method": {"name": "r²SCAN, with Bader's analysis of the density", "program": "our DFT code", "known_error": "In our tests on over 100 crystals, our DFT code's and VASP's mean charges of an element differed by 0.01 e in the median, and by about 0.3 e at most, in perchlorates, where our DFT code's match a calculation with all the electrons."}, "notes": ["Sites are numbered by element in the order of the structure's list, and are given only where an element's atoms differ by 0.05 e or more.", "A Bader charge is not an oxidation state: in a salt it's usually smaller, and in an alloy it also counts how the atoms share the space.", "Our own script averages the atoms' charges, and gives any maximum of the density on a bond between two like atoms of a non-metal or metalloid to those atoms.", "Electrons between the atoms, as in an electride, count as an atom's unless the density has a maximum there.", "The values leave out spin–orbit coupling."], "values": {"mean_charges_e": {"Sr": 1.45, "Rh": -0.62, "Pt": -1.12, "Sb": 0.27}, "charges_of_unlike_sites_e": {"Pt1": -0.98, "Pt2": -1.19, "Sb1": 0.33, "Sb2": 0.32, "Sb3": 0.21}, "mean_basin_volumes_Å3": {"Sr": 19.1, "Rh": 22.1, "Pt": 26.0, "Sb": 23.3}}, "structure": {"cell": {"a": 4.688, "c": 10.528}, "sites": [["Sr", "2g", 0, 0.5, 0.2437], ["Rh", "1a", 0, 0, 0], ["Pt", "1b", 0.5, 0.5, 0], ["Pt", "2g", 0, 0.5, 0.6261], ["Sb", "1c", 0.5, 0.5, 0.5], ["Sb", "1d", 0, 0, 0.5], ["Sb", "2g", 0, 0.5, 0.8779]], "relaxed_in": "r²SCAN", "starting_structure": "a calculated one from the Alexandria database"}, "ground_state": {"method": "r²SCAN", "program": "our DFT code", "energy_above_hull_meV_per_atom": 28, "magnetic_order": "none"}, "run_times": {"this_property": ["Our DFT code, r²SCAN single point with Bader charges (10 atoms, 384 k-points): 45 s on 4 vCPUs (AMD EPYC)."]}}